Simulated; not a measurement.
{"formula": "Ba2Fe3HP6O22", "space_group": "P-1", "property": "orbital make-up of the electronic states", "method": {"name": "r²SCAN+U (U = 2.5 eV on Fe), with Löwdin's projections of the states", "program": "our DFT code", "known_error": "In our tests on eleven compounds of Cr to Ni, VASP's U, which acts on other orbitals than our DFT code's, gave the d states 1 to 9 points more of the valence edge, in one made the lowest empty state another band's, and moved the d states' centre up by up to 0.4 eV and the anion's p down by up to 0.6 in the five where those were compared, while another choice of orbitals often changes a share by 10 to 60% of itself."}, "notes": ["Our DFT code projects the states on free atoms' orbitals, made orthogonal by Löwdin's method, and our own script averages over energy, so counts and shares are approximate.", "A shell's centre is the mean energy of the middle 80% of its filled states, over all its element's atoms, and its marks are the means around their 10% and 90% points. Its count includes its share of the bonds, so a formally empty shell has one too.", "What a shell has below the lowest energy that is counted, as in the 2s bands of N, O and F, is left out, so its count can be short.", "Energies are from the valence-band top, and states are counted down to −12 eV, or −17 for Ba 5p. A shell may have gaps between its marks, so its centre is a mean and needn't be a level. Weight in a distant band can pull a mark far out, and the centre too.", "The U lowers the filled states of the shell that it acts on and raises the empty ones, so these figures depend on its size.", "The shares of the highest filled and the lowest empty state are means over any states that are degenerate with them. Those within 0.3 eV can differ, since a flatter band nearby can outweigh that state.", "The rest of the states lies in shells that aren't named, such as most elements' outer s, or in no orbital, as between the atoms. Most metals' empty p shells aren't projected on, so their neighbours' counts and shares take in part of that weight.", "The empty d shell of Ba is projected on for the shares, and not for the counts.", "The d shell of Ba is wide enough to take in part of the neighbours' states, so its weight in the filled states can be too high.", "These states are calculated without spin–orbit coupling, which would split Ba 5p.", "The remaining notes are on the crystal's structure and ground state.", "In our tests on oxides, the gap in r²SCAN with a U missed measured ones by 0.5 eV on average, and was about as often too wide as too narrow.", "r²SCAN+U can choose the wrong magnetic order, or give one to a crystal that really has none."], "structure": {"cell": {"a": 4.866, "b": 7.919, "c": 11.316, "alpha": 89.01, "beta": 89.5, "gamma": 87.13}, "sites": [["Ba", "2i", 0.2665, 0.9962, 0.3245], ["Fe", "1a", 0, 0, 0], ["Fe", "2i", 0.276, 0.5065, 0.2949], ["H", "1h", 0.5, 0.5, 0.5], ["P", "2i", 0.1839, 0.7033, 0.5506], ["P", "2i", 0.238, 0.3018, 0.8439], ["P", "2i", 0.4759, 0.2416, 0.0766], ["O", "2i", 0.0235, 0.4368, 0.8098], ["O", "2i", 0.0801, 0.32, 0.3777], ["O", "2i", 0.1301, 0.1232, 0.8491], ["O", "2i", 0.1406, 0.6794, 0.417], ["O", "2i", 0.2287, 0.7967, 0.9589], ["O", "2i", 0.2732, 0.8831, 0.5702], ["O", "2i", 0.3118, 0.0822, 0.0927], ["O", "2i", 0.3272, 0.3524, 0.9741], ["O", "2i", 0.4067, 0.5631, 0.5871], ["O", "2i", 0.4552, 0.3418, 0.1889], ["O", "2i", 0.4944, 0.3007, 0.7651]], "relaxed_in": "r²SCAN+U (U = 2.5 eV on Fe)", "starting_structure": "a calculated one from the Materials Project"}, "values": {"filled_shells": {"Ba 5p": {"electrons_per_atom": 6.0, "centre_eV": -10.32, "lower_mark_eV": -10.4, "upper_mark_eV": -9.1}, "Fe 3d": {"electrons_per_atom": 5.6, "centre_eV": -5.68, "lower_mark_eV": -7.6, "upper_mark_eV": -1.8}, "H 1s": {"electrons_per_atom": 0.4, "centre_eV": -7.78, "lower_mark_eV": -8.8, "upper_mark_eV": -4.7}, "P 3p": {"electrons_per_atom": 1.1, "centre_eV": -5.18, "lower_mark_eV": -8.3, "upper_mark_eV": -2.3}, "O 2p": {"electrons_per_atom": 5.1, "centre_eV": -2.87, "lower_mark_eV": -6.9, "upper_mark_eV": -0.6}}, "shares_within_0.3_eV_of_the_valence_band_top_percent": {"O 2p": 93, "Fe 3d": 4, "Ba 5d": 1, "the rest": 2}, "shares_within_0.3_eV_of_the_conduction_band_bottom_percent": {"Fe 3d": 90, "O 2p": 8, "P 3p": 1, "the rest": 1}, "shares_of_the_highest_filled_state_percent": {"O 2p": 91, "Fe 3d": 7, "the rest": 2}, "shares_of_the_lowest_empty_state_percent": {"Fe 3d": 91, "O 2p": 7, "P 3p": 1, "the rest": 1}}, "ground_state": {"method": "r²SCAN+U", "program": "our DFT code", "energy_above_hull_meV_per_atom": 0, "magnetic_order": "antiferromagnetic"}, "notes_on_the_results": {"notes": ["The highest energy at which Ba 5p holds most of the states is −10.24 eV, and the next band begins 0.25 eV above that."]}, "run_times": {"this_property": ["Our DFT code, r²SCAN+U single point with density of states, 2 runs (68 atoms, 60 k-points, 252-point k-mesh for the density of states, spin-polarised): 10 to 11 min each on 16 vCPUs (AMD EPYC).", "Of these, the runs added for the analysis of the shells (methods run: r²SCAN+U) used 2.9 vCPU-hours.", "Of these, the runs added for the analysis of the band edges (methods run: r²SCAN+U) used 2.8 vCPU-hours.", "A calculation may also rest on runs that weren't added for it."]}}